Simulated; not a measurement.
{"formula": "LiH2C5O4", "space_group": "P-1", "property": "spin–orbit splittings at the band edges", "method": {"name": "r²SCAN with spin–orbit coupling", "program": "dft", "known_error": "In our tests on 11 semiconductors with no atom heavier than tellurium, r²SCAN's split-off energies were typically 5% under the measured ones (in Carrier and Wei, arXiv:cond-mat/0403409), while its gaps are usually too narrow, and its spin splittings have had only one test against measurement (Sakano et al., arXiv:1205.3005)."}, "notes": ["The bands, and so the gap, were made self-consistent with spin–orbit coupling, with no atom moved.", "The crystal has an inversion, which with time reversal keeps every level twofold, so no band's spins are split.", "Coordinates of k are in the reciprocal axes of the conventional cell.", "The remaining notes are on the crystal's structure and ground state.", "The gap in r²SCAN is typically 20 to 30% too narrow, by our tests."], "values": {"r²SCAN_gap_without_the_coupling_eV": 3.33, "r²SCAN_gap_with_the_coupling_eV": 3.33, "valence_top_at": "zone-boundary point k = (0.5, 0, 0.5)", "conduction_bottom_at": "zone-boundary point k = (0.5, 0, 0)", "valence_spin_splitting_meV": 0, "valence_spin_splitting_coefficient_α_eV_Å": 0, "conduction_spin_splitting_meV": 0, "conduction_spin_splitting_coefficient_α_eV_Å": 0}, "structure": {"cell": {"a": 5.067, "b": 7.146, "c": 7.271, "alpha": 83.01, "beta": 75.9, "gamma": 81.79}, "sites": [["Li", "2i", 0.2494, 0.0308, 0.387], ["H", "2i", 0.1775, 0.1654, 0.0439], ["H", "2i", 0.3523, 0.4382, 0.3339], ["C", "2i", 0.0985, 0.3135, 0.0262], ["C", "2i", 0.1472, 0.6208, 0.8538], ["C", "2i", 0.2501, 0.4278, 0.8815], ["C", "2i", 0.2762, 0.7684, 0.7056], ["C", "2i", 0.4934, 0.6768, 0.2317], ["O", "2i", 0.1217, 0.8976, 0.6405], ["O", "2i", 0.2997, 0.5827, 0.3378], ["O", "2i", 0.4643, 0.2412, 0.3427], ["O", "2i", 0.467, 0.8507, 0.2205]], "relaxed_in": "r²SCAN", "starting_structure": "a measured one from the Crystallography Open Database"}, "ground_state": {"method": "r²SCAN", "program": "dft", "energy_above_hull_meV_per_atom": 135, "magnetic_order": "none"}, "notes_on_the_results": {"notes": ["Without the coupling, neither edge is a threefold level that lies clear of the other bands, so no split-off energy is given."]}, "run_times": {"this_property": ["r²SCAN+SOC single point with band energies (24 atoms, 40 k-points, with a search for the band edges over many further k-points): 17 s on 16 vCPUs (AMD EPYC)."]}}